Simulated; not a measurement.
{"formula": "CoSn2O5", "space_group": "Cmcm", "property": "surface energy and band edges", "of": {"face": "(1 0 0)", "termination": "half a plane of CoSn2O5, with CoSn2O5 at 1.97 Å beneath it as cut"}, "method": {"name": "r²SCAN+U (U = 2.3 eV on Co) on a slab", "program": "dft", "known_error": "Magnets with a gap are untested, and on ten faces of other crystals ionisation energies were on average 0.8 eV too low in r²SCAN and 0.4 eV off in HSE06, and up to 1.7 and 1.1 too low. No slab in those tests had a U."}, "notes": ["The slab was started in the crystal's magnetic order, and no other was tried at the face.", "The band edges are the crystal's own, and leave out the face's states in the gap.", "The moments are sizes, for each element's outermost atoms, however deep those lie. Each is within a sphere whose radius is about 0.4 of its atom's shortest bond, so a change in that bond at the face changes the value by that alone.", "The cut leaves half of one plane on each side, and a face that ends in a whole plane can have very different values.", "The cut breaks 7.5 Sn–O (2.06 Å) and 3.8 Co–O (2.18 Å) bonds per nm², for the two new faces together.", "In the slab's middle, the orbitals that have a U started from the crystal's own filling. Near its faces they went on from a thinner slab's, which had started from that too. The free atoms were slightly shaken. The outer ions' other fillings weren't searched, and one may lie lower.", "The slab is bare and stoichiometric. A learned potential (PET-OMat) chose its cut and starting positions, from which r²SCAN+U relaxed it, with its middle held. A reconstruction may have been missed.", "The values leave out spin–orbit coupling.", "The remaining notes are on the crystal's structure and ground state.", "In our tests on oxides, the gap in r²SCAN with a U missed measured ones by 0.5 eV on average, and was about as often too wide as too narrow.", "r²SCAN+U can choose the wrong magnetic order, or give one to a crystal that really has none."], "structure": {"cell": {"a": 3.937, "b": 10.351, "c": 10.255}, "sites": [["Co", "4c", 0, 0.1862, 0.25], ["Sn", "8f", 0, 0.1363, 0.5668], ["O", "4c", 0, 0.777, 0.25], ["O", "8f", 0, 0.0515, 0.1137], ["O", "8f", 0, 0.3059, 0.0628]], "relaxed_in": "r²SCAN+U (U = 2.3 eV on Co)", "starting_structure": "a calculated one from the Open Quantum Materials Database", "slab": {"atoms": 288, "thickness_A": 17.7, "surface_cell": {"a": 10.26, "b": 20.7, "gamma": 90.0}}}, "values": {"surface_energy_J_per_m2": 0.98, "ionisation_energy_eV": 5.84, "electron_affinity_eV": 4.31, "gap_at_face_eV": 1.37, "empty_surface_states_below_conduction_bottom_eV": 0.17, "tensile_surface_stress_averaged_over_directions_N_per_m": 1.6, "outer_atoms_move_out_from_slab_middle_A": {"Co": -0.09, "O": {"least": -0.08, "greatest": 0.42}, "Sn": -0.05}, "moment_within_spheres_of_topmost_atoms_μB": {"Co": 2.54}, "their_moment_within_spheres_in_the_crystal_μB": {"Co": 2.56}}, "ground_state": {"method": "r²SCAN+U", "program": "dft", "energy_above_hull_meV_per_atom": 49, "magnetic_order": "antiferromagnetic"}, "notes_on_the_results": {"notes": ["HSE06 wasn't run on this slab, and so gives no band edges, but it gives the crystal a gap of 2.28 eV.", "Another cut of this face gives 0.98 J/m²."]}, "run_times": {"this_property": ["The learned potential PET-OMat, first guess at the structure, which DFT may not use (32 atoms): 11 s on 4 vCPUs (Intel Xeon).", "The learned potential PET-OMat, screening and relaxations of candidate slabs, 5 runs: from 9 s (at most 96 atoms) to 12 min (at most 200 atoms, 6 faces) on 16 vCPUs (AMD EPYC), summing to 22 min.", "r²SCAN+U relaxation in a fixed cell, 9 runs (spin-polarised): from 74 s (32 atoms, 32 k-points, 5 steps) to 20 min (192 atoms, 2 k-points, cell with vacuum, 8 steps) on 16 vCPUs (Intel Xeon), summing to 53 min.", "r²SCAN+U relaxation in a fixed cell, 2 runs (288 atoms, 2 k-points, spin-polarised, cell with vacuum, 5 steps): 10 to 11 min each on 32 vCPUs (Intel Xeon).", "r²SCAN+U single point, 14 runs (spin-polarised): from 18 s (32 atoms, 6 k-points, cell with vacuum) to 19 min (288 atoms, 2 k-points, cell with vacuum) on 16 vCPUs (Intel Xeon), summing to 50 min.", "r²SCAN+U single point with band energies, 5 runs (spin-polarised): from 20 s (32 atoms, 24 k-points, bands at 1 k-point) to 45 min (288 atoms, 2 k-points, bands at 10 k-points, cell with vacuum) on 16 vCPUs (Intel Xeon), summing to 96 min.", "HSE06 single point with band energies (32 atoms, 24 k-points, bands at 2 k-points, spin-polarised): 2.8 min on 16 vCPUs (Intel Xeon).", "HSE06 single point, unfinished (64 atoms, 6 k-points, spin-polarised, cell with vacuum): 10 h on 16 vCPUs (Intel Xeon).", "HSE06 single point (32 atoms, 6 k-points, spin-polarised, cell with vacuum): 53 min on 16 vCPUs (Intel Xeon).", "Together these used 245 vCPU-hours.", "These runs were for 4 cuts of its faces together."]}}